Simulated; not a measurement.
{"series": "Ir in place of Al at the grain boundaries of IrAl (CsCl type)", "what_changes": "the boundary", "about": "These values are gathered from the members' own records, and the series may have further members that aren't given here. A pair of members is compared in the methods that have both. The methods disagree on it if two put it in opposite orders, each by more than any stated margin, and it's otherwise too close to tell if one is within that margin. Signs are counted likewise. A percentage is null where the mean size is within the margin. Agreement between methods doesn't show that they're right.", "quantities": [{"quantity": "segregation energy, in eV: the guest's lowest form at the boundary less its lowest in the bulk, so negative where it's bound", "methods_and_checks": ["r²SCAN relaxations, from a learned potential's search, with the other methods as single points on those structures, scaled to their own lattices. They're at 0 K, with one guest in a small periodic cell. A guest is kept to its named sort of site, in the bulk too, though it may prefer another. In our tests on 6 cases in conducting compounds, twice the area moved the lowest segregation energy by 0.03 eV on average (3% of the mean size, and at most 0.05 eV), and the change in the work of separation by 0.02 eV on average (2% of the mean size, and at most 0.03 eV). Harder searches on other potentials found a form over 0.05 eV lower, in the bulk or at the boundary, in 1 of 20 random cases, and on the faces in 1 of 20. The wider cells were of NiAl, RuAl and TiN, the searches were in those, ZrN and TaN, and neither had a silicide or an antisite. Too few measurements could be compared to pass or fail our segregation energies in conducting compounds. Against the only one, a loosely measured free energy in NiAl, r²SCAN bound the guest too strongly, by 438% of the measured size."], "members": [{"member": "Σ3 (112)[1-10] symmetric tilt boundary", "r²SCAN": -1.69, "PBEsol": -1.49, "RPBE": -1.44}, {"member": "Σ5 (310)[001] symmetric tilt boundary", "r²SCAN": -1.76, "PBEsol": -1.59, "RPBE": -1.47}, {"member": "Σ3 (111)[1-10] symmetric tilt boundary", "r²SCAN": -1.79, "PBEsol": -1.41, "RPBE": -1.46}], "agreement": {"margin": 0.05, "all methods": {"on_each_member's_sign": {"agree": 3, "disagree": 0}, "on_each_pair's_order": {"agree": 0, "disagree": 1, "too_close_to_tell": 2}}, "PBEsol against r²SCAN": {"on_each_member's_sign": {"agree": 3, "disagree": 0}, "on_each_pair's_order": {"agree": 1, "disagree": 1, "too_close_to_tell": 1}, "mean_difference": 0.25, "mean_absolute_difference_as_percent_of_the_mean_size": 14.3, "mean_absolute_difference_in_changes_between_members_as_percent_of_their_mean_size": 210.0}, "RPBE against r²SCAN": {"on_each_member's_sign": {"agree": 3, "disagree": 0}, "on_each_pair's_order": {"agree": 0, "disagree": 0, "too_close_to_tell": 3}, "mean_difference": 0.29, "mean_absolute_difference_as_percent_of_the_mean_size": 16.6, "mean_absolute_difference_in_changes_between_members_as_percent_of_their_mean_size": 80.0}}}, {"quantity": "change in the ideal work of separation, in eV for each guest, when the boundary is parted into two free faces, with the guest in its lowest form on or just under either face", "methods_and_checks": ["r²SCAN relaxations, from a learned potential's search, with the other methods as single points on those structures, scaled to their own lattices. They're at 0 K, with one guest in a small periodic cell. A guest is kept to its named sort of site, in the bulk too, though it may prefer another. In our tests on 6 cases in conducting compounds, twice the area moved the lowest segregation energy by 0.03 eV on average (3% of the mean size, and at most 0.05 eV), and the change in the work of separation by 0.02 eV on average (2% of the mean size, and at most 0.03 eV). Harder searches on other potentials found a form over 0.05 eV lower, in the bulk or at the boundary, in 1 of 20 random cases, and on the faces in 1 of 20. The wider cells were of NiAl, RuAl and TiN, the searches were in those, ZrN and TaN, and neither had a silicide or an antisite. Too few measurements could be compared to pass or fail our changes to cohesion in conducting compounds. r²SCAN had the right sign for 0 of 2 guests that mechanical tests find to strengthen NiAl's boundaries, or for 2 of 2 with the guest left where the cut finds it. No other compound was checked."], "members": [{"member": "Σ3 (112)[1-10] symmetric tilt boundary", "r²SCAN": 0.57, "PBEsol": 0.58, "RPBE": 0.57}, {"member": "Σ5 (310)[001] symmetric tilt boundary", "r²SCAN": 1.16, "PBEsol": 1.32, "RPBE": 0.95}, {"member": "Σ3 (111)[1-10] symmetric tilt boundary", "note": "So its faces are metastable, and the value of a guest that disturbs them is unsure by up to about 0.3 eV.", "r²SCAN": 0.32, "PBEsol": 0.2, "RPBE": 0.2}], "agreement": {"margin": 0.05, "all methods": {"on_each_member's_sign": {"agree": 3, "disagree": 0}, "on_each_pair's_order": {"agree": 3, "disagree": 0}}, "PBEsol against r²SCAN": {"on_each_member's_sign": {"agree": 3, "disagree": 0}, "on_each_pair's_order": {"agree": 3, "disagree": 0}, "mean_difference": 0.0167, "mean_absolute_difference_as_percent_of_the_mean_size": 14.1, "mean_absolute_difference_in_changes_between_members_as_percent_of_their_mean_size": 33.3}, "RPBE against r²SCAN": {"on_each_member's_sign": {"agree": 3, "disagree": 0}, "on_each_pair's_order": {"agree": 3, "disagree": 0}, "mean_difference": -0.11, "mean_absolute_difference_as_percent_of_the_mean_size": 16.1, "mean_absolute_difference_in_changes_between_members_as_percent_of_their_mean_size": 25.0}}}]}